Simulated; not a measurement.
{"material": "amorphous SiO₂/largely crystalline HfO₂ with an oxide layer of 75% Lu and 25% W", "family": "dipole layers between amorphous silica and largely crystalline hafnia", "design": {"dopant": "W", "codopant": "Lu", "share": 75}, "added_cations_1e14_per_cm2": {"Lu": 5.44, "W": 1.81}, "method": "Learned potentials made this structure. NEP89 quenched the two films, and PET-MAD relaxed them, and then, with every mass set to 25 u, melted the middle of the stack at 5000 K, held it at 3200 K for 4.5 ps, cooled it to 1400 K in 9 ps and then to 100 K, and relaxed it. r²SCAN at 500 eV (PAW, Γ point, dipole correction) then relaxed it for up to 12 steps, towards 0.12 eV/Å. Atoms tagged 0 stayed where the potentials put them, and those tagged 2 moved as one body. The undoped stacks' and crystalline oxides' values were calculated beforehand in the DFT code, with the same PAW files. A threshold shift is the vacuum step of a blank, which is the same stack with a layer of HfO₂, less this stack's.", "check_against_measurements": "This method missed its check: for six elements, differences between mean shifts were 0.32 V off, where 0.25 was allowed and predicting no change gives 0.44. That supports a large change's direction, and not its size. The other quantities are unchecked. No measured shift was compared for Lu. No measured shift was compared for W.", "limits": "There is no silicon channel, gate metal or fixed charge, and the layer was put at the interface by hand. The potentials have no explicit long-range electrostatics. PET-MAD's energies favour large dipoles more than r²SCAN's do, so it probably exaggerates differences between layers. The slab's free faces can set its gap. The melt's height is fixed by an assumed volume for each oxide, which the added thickness mostly repeats.", "note": "This is one small glass. Its step scatters from glass to glass by 0.6 to 1.2 V, depending on the layer, so only the mean of many is a prediction. A state's shares are as the DFT code divides it among the atoms, and another division would give other shares.", "zero_of_the_shifts": "The blank only adds HfO₂ to HfO₂, which should shift nothing, yet its vacuum step lies 0.26 ± 0.05 V from that of the stack with no layer, for an unknown cause. So the zero of these shifts is unsure by about that much, and those from the blank were mostly more negative than the measured ones. This layer's mean shift is negative from the blank and positive from the stack with no layer, so the calculation doesn't show which way it moves a threshold.", "threshold_shift_of_all_cells_V": {"mean": -0.104, "standard_error": 0.07, "cells": 127, "mean_from_the_stack_with_no_layer": 0.164}, "r2SCAN": {"vacuum_step_hafnia_less_silica_eV": -1.532, "slab_gap_eV": 3.894, "highest_filled_state_shares": {"O": 0.82, "Si": 0.01, "Hf": 0.02, "W": 0.0, "Lu": 0.15}, "lowest_empty_state_shares": {"O": 0.39, "Si": 0.0, "Hf": 0.03, "W": 0.54, "Lu": 0.04}, "threshold_shift_V": 0.242, "largest_force_left_eV_per_angstrom": 0.095, "dopants": {"Lu": {"effective_coordination_number": 5.56, "oxygen_bond_angstrom": 2.229, "share_of_its_oxygens_on_Si": 0.16, "share_of_its_oxygens_on_Hf": 0.56}, "W": {"effective_coordination_number": 4.35, "oxygen_bond_angstrom": 1.833, "share_of_its_oxygens_on_Si": 0.1, "share_of_its_oxygens_on_Hf": 0.2}}, "Si_O_Si_bridges": 46, "oxygens_on_one_Si": 4, "O_O_bonds": 0}, "structure_from_the_learned_potentials": {"cell_angstrom": [10.5, 10.5, 30.0], "elements": "O Si O Si O O O Si Si Si Si O O O O O O O Si O O O O O O O O Si Si O O O Si Si Si Si O O O O O Si O Si Si O O Si O O O Si Si Si O O Si O O O O O O O O O O Si Si O O Si O O O Hf Hf O O O O Hf Hf O O Hf O O O Hf Hf O Hf O O O O O O Hf Hf Hf O Hf Hf O O O O O O O O O Hf Hf Hf O O O O Hf Hf O O O Hf O O Hf O Hf Hf O Hf O O O O Hf O O O O O O W O Lu W Lu O O O Lu Lu O O O Lu Lu O O O O O O", "tags": "00011100100010000111001100100010110000110000111000011111110011111011111012211122112222122111112111222211121111111112222122222211112121212212222211111111111111111111111", "positions_angstrom": [[5.39, 8.342, 6.023], [2.246, 3.444, 6.107], [2.34, 6.485, 8.091], [2.587, 9.278, 11.603], [9.087, 5.114, 10.877], [6.256, 9.149, 12.815], [1.194, 2.421, 5.39], [0.856, 8.887, 6.606], [7.716, 4.508, 10.299], [4.861, 2.137, 6.722], [2.404, 6.354, 6.462], [0.125, 1.775, 7.715], [8.937, 9.15, 12.802], [1.341, 10.381, 6.168], [5.27, 7.155, 8.339], [6.27, 3.005, 6.734], [5.158, 4.375, 8.582], [3.1, 4.011, 10.009], [3.67, 1.298, 12.738], [5.322, 6.692, 12.82], [3.773, 2.955, 5.815], [7.704, 4.504, 8.618], [10.426, 7.216, 12.294], [0.358, 8.549, 15.1], [3.962, 6.274, 6.093], [1.108, 8.76, 8.203], [2.336, 8.315, 10.31], [6.443, 4.4, 7.586], [5.823, 9.786, 6.637], [7.312, 9.922, 6.048], [7.554, 8.263, 9.402], [1.628, 7.661, 5.867], [6.498, 5.592, 12.624], [5.978, 2.844, 11.911], [0.986, 2.712, 8.695], [5.941, 8.342, 9.194], [6.418, 5.698, 6.594], [5.719, 9.681, 8.266], [3.325, 0.222, 11.517], [1.109, 9.568, 12.31], [4.353, 1.982, 8.273], [0.433, 1.247, 6.211], [5.031, 0.62, 6.163], [8.786, 10.09, 6.601], [10.245, 8.725, 11.865], [5.206, 8.353, 10.615], [3.567, 8.472, 12.625], [1.553, 7.498, 9.105], [9.752, 8.802, 6.338], [9.444, 0.815, 5.749], [1.853, 4.984, 5.772], [2.121, 3.275, 11.081], [0.111, 5.089, 10.433], [5.109, 8.158, 12.225], [2.843, 2.663, 12.358], [5.066, 2.631, 10.607], [7.568, 10.046, 12.481], [7.427, 3.082, 11.111], [0.121, 3.906, 9.342], [8.699, 10.322, 8.216], [9.878, 9.145, 10.338], [5.994, 0.508, 15.827], [5.29, 1.629, 12.789], [0.481, 6.517, 9.779], [1.541, 2.057, 10.09], [2.088, 3.343, 7.706], [1.106, 4.457, 11.564], [8.468, 9.592, 9.661], [4.348, 3.23, 9.331], [6.656, 5.554, 10.967], [7.704, 10.428, 10.881], [5.295, 6.881, 6.737], [6.361, 3.986, 17.092], [7.8, 0.511, 24.606], [7.472, 9.261, 22.793], [4.856, 5.918, 20.483], [7.511, 0.598, 19.259], [1.068, 5.687, 19.105], [10.241, 0.516, 24.555], [4.944, 9.268, 22.597], [8.216, 9.156, 15.63], [2.322, 4.087, 18.869], [1.11, 4.011, 23.082], [2.549, 4.01, 24.608], [4.991, 7.516, 24.555], [8.946, 5.762, 24.182], [8.049, 0.997, 17.208], [7.8, 4.011, 24.61], [2.223, 2.261, 22.794], [10.264, 2.116, 20.474], [7.342, 7.66, 18.607], [3.66, 0.79, 17.457], [7.179, 3.938, 18.962], [6.123, 0.529, 20.964], [2.55, 0.51, 24.608], [8.549, 2.436, 19.391], [9.708, 0.848, 15.094], [0.893, 0.464, 20.878], [7.472, 2.263, 22.795], [3.695, 5.761, 24.183], [3.696, 9.26, 24.182], [6.36, 4.013, 23.083], [3.598, 0.596, 20.299], [10.068, 5.816, 20.476], [9.898, 9.205, 20.519], [2.222, 9.261, 22.793], [3.583, 3.858, 20.378], [6.06, 7.594, 20.858], [0.552, 3.956, 20.977], [8.771, 4.987, 19.329], [3.527, 3.749, 17.349], [6.143, 3.994, 20.85], [3.566, 7.558, 20.793], [3.403, 9.022, 18.693], [4.769, 2.182, 20.557], [1.109, 0.511, 23.082], [8.946, 2.262, 24.183], [10.241, 4.017, 24.552], [10.195, 2.268, 22.598], [8.821, 7.476, 20.368], [7.801, 7.511, 24.607], [1.11, 7.512, 23.08], [8.946, 9.261, 24.182], [2.55, 7.51, 24.606], [10.194, 9.271, 22.596], [10.194, 5.77, 22.597], [4.743, 9.294, 20.401], [6.07, 9.536, 18.842], [8.865, 0.447, 20.778], [2.15, 7.477, 19.332], [2.222, 5.76, 22.793], [2.109, 0.335, 18.642], [6.36, 7.512, 23.082], [0.855, 7.512, 20.979], [6.359, 0.511, 23.081], [8.729, 7.196, 17.378], [7.473, 5.761, 22.796], [10.241, 7.516, 24.553], [1.407, 7.357, 17.261], [3.695, 2.26, 24.184], [4.945, 2.267, 22.599], [4.99, 4.016, 24.555], [4.991, 0.513, 24.554], [4.944, 5.77, 22.598], [8.643, 9.442, 18.772], [0.829, 6.117, 14.727], [7.999, 0.388, 15.478], [7.596, 0.716, 13.586], [4.969, 5.654, 17.066], [1.966, 7.238, 15.567], [1.336, 10.492, 14.925], [6.232, 5.83, 18.975], [3.597, 5.986, 18.793], [5.909, 2.089, 18.865], [10.068, 8.835, 17.158], [5.045, 2.244, 16.816], [5.824, 7.618, 17.111], [5.865, 4.104, 12.94], [7.745, 5.964, 13.539], [4.709, 9.441, 16.765], [9.444, 7.047, 14.107], [1.3, 2.289, 18.972], [3.435, 6.229, 15.65], [3.102, 0.855, 14.157], [0.798, 9.101, 19.041], [2.932, 8.861, 15.441], [1.03, 0.085, 16.993]]}, "structure_after_r2SCAN": {"cell_angstrom": [10.5, 10.5, 30.0], "elements": "O Si O Si O O O Si Si Si Si O O O O O O O Si O O O O O O O O Si Si O O O Si Si Si Si O O O O O Si O Si Si O O Si O O O Si Si Si O O Si O O O O O O O O O O Si Si O O Si O O O Hf Hf O O O O Hf Hf O O Hf O O O Hf Hf O Hf O O O O O O Hf Hf Hf O Hf Hf O O O O O O O O O Hf Hf Hf O O O O Hf Hf O O O Hf O O Hf O Hf Hf O Hf O O O O Hf O O O O O O W O Lu W Lu O O O Lu Lu O O O Lu Lu O O O O O O", "tags": "00011100100010000111001100100010110000110000111000011111110011111011111012211122112222122111112111222211121111111112222122222211112121212212222211111111111111111111111", "positions_angstrom": [[5.39, 8.342, 6.023], [2.246, 3.444, 6.107], [2.34, 6.485, 8.091], [2.593, 9.213, 11.547], [9.118, 5.105, 10.872], [6.208, 9.287, 12.699], [1.194, 2.421, 5.39], [0.856, 8.887, 6.606], [7.75, 4.522, 10.284], [4.861, 2.137, 6.722], [2.404, 6.354, 6.462], [0.125, 1.775, 7.715], [8.872, 9.105, 12.698], [1.341, 10.381, 6.168], [5.27, 7.155, 8.339], [6.27, 3.005, 6.734], [5.158, 4.375, 8.582], [3.154, 3.95, 10.095], [3.81, 1.193, 12.727], [5.46, 6.764, 12.846], [3.773, 2.955, 5.815], [7.704, 4.504, 8.618], [10.337, 7.062, 12.299], [0.929, 7.708, 14.79], [3.962, 6.274, 6.093], [1.108, 8.76, 8.203], [2.411, 8.296, 10.242], [6.443, 4.4, 7.586], [5.823, 9.786, 6.637], [7.312, 9.922, 6.048], [7.549, 8.27, 9.419], [1.628, 7.661, 5.867], [6.506, 5.556, 12.565], [6.015, 2.842, 11.853], [0.986, 2.712, 8.695], [5.941, 8.342, 9.194], [6.418, 5.698, 6.594], [5.719, 9.681, 8.266], [3.343, 0.158, 11.518], [1.128, 9.385, 12.296], [4.353, 1.982, 8.273], [0.433, 1.247, 6.211], [5.031, 0.62, 6.163], [8.786, 10.09, 6.601], [10.194, 8.573, 11.893], [5.177, 8.328, 10.59], [3.57, 8.419, 12.586], [1.553, 7.498, 9.105], [9.752, 8.802, 6.338], [9.444, 0.815, 5.749], [1.853, 4.984, 5.772], [2.156, 3.178, 11.127], [0.154, 5.059, 10.466], [5.141, 8.186, 12.195], [2.881, 2.509, 12.403], [5.138, 2.541, 10.552], [7.591, 10.079, 12.404], [7.472, 3.107, 11.119], [0.121, 3.906, 9.342], [8.699, 10.322, 8.216], [9.883, 9.051, 10.346], [6.511, -0.684, 15.609], [5.428, 1.585, 12.746], [0.546, 6.488, 9.826], [1.554, 2.03, 10.08], [2.088, 3.343, 7.706], [1.124, 4.357, 11.586], [8.501, 9.581, 9.659], [4.375, 3.212, 9.334], [6.671, 5.568, 10.916], [7.745, 10.499, 10.824], [5.295, 6.881, 6.737], [6.687, 2.745, 16.567], [8.238, -0.747, 24.141], [7.91, 8.003, 22.328], [5.362, 4.669, 20.006], [7.951, -0.598, 18.825], [1.521, 4.472, 18.626], [10.678, -0.742, 24.09], [5.381, 8.009, 22.131], [8.821, 8.288, 15.296], [2.768, 2.881, 18.373], [1.547, 2.753, 22.616], [2.987, 2.752, 24.143], [5.428, 6.257, 24.09], [9.383, 4.503, 23.716], [8.638, 0.102, 16.871], [8.238, 2.753, 24.145], [2.66, 1.003, 22.328], [10.708, 0.891, 20.031], [7.894, 6.423, 17.951], [4.081, -0.357, 17.082], [7.606, 2.703, 18.41], [6.603, -0.718, 20.506], [2.988, -0.748, 24.142], [8.931, 1.262, 19.132], [10.248, -0.031, 14.736], [1.355, -0.769, 20.432], [7.91, 1.004, 22.329], [4.132, 4.502, 23.717], [4.133, 8.001, 23.716], [6.797, 2.754, 22.618], [4.089, -0.636, 19.913], [10.498, 4.54, 19.955], [10.336, 7.94, 20.065], [2.66, 8.003, 22.328], [4.062, 2.61, 19.848], [6.521, 6.331, 20.446], [0.962, 2.734, 20.521], [9.245, 3.77, 18.689], [3.869, 2.628, 16.798], [6.605, 2.791, 20.365], [4.03, 6.296, 20.372], [3.892, 7.814, 18.315], [5.259, 0.964, 20.069], [1.546, -0.747, 22.617], [9.384, 1.003, 23.718], [10.678, 2.758, 24.087], [10.632, 1.01, 22.132], [9.284, 6.221, 19.761], [8.238, 6.253, 24.142], [1.548, 6.253, 22.614], [9.383, 8.003, 23.717], [2.987, 6.251, 24.14], [10.632, 8.012, 22.131], [10.631, 4.512, 22.131], [5.235, 8.027, 19.974], [6.566, 8.258, 18.414], [9.335, -0.819, 20.305], [2.633, 6.245, 18.914], [2.66, 4.502, 22.328], [2.598, -0.854, 18.356], [6.797, 6.253, 22.616], [1.276, 6.235, 20.52], [6.797, -0.748, 22.616], [9.27, 6.095, 16.605], [7.91, 4.502, 22.33], [10.679, 6.258, 24.087], [1.911, 6.256, 16.842], [4.133, 1.002, 23.718], [5.382, 1.009, 22.134], [5.428, 2.757, 24.089], [5.428, -0.746, 24.088], [5.381, 4.512, 22.133], [9.095, 8.242, 18.267], [1.183, 5.285, 14.319], [8.561, -0.452, 15.167], [7.805, 0.592, 13.662], [5.361, 4.463, 16.571], [2.429, 6.29, 15.133], [1.93, 9.643, 14.747], [6.723, 4.623, 18.461], [4.073, 4.78, 18.342], [6.376, 0.869, 18.397], [10.641, 7.821, 16.796], [5.254, 1.06, 16.058], [6.351, 6.397, 16.588], [5.748, 4.115, 12.825], [7.803, 5.679, 13.457], [5.253, 8.277, 16.466], [9.669, 6.308, 14.179], [1.779, 1.097, 18.598], [3.876, 5.238, 15.153], [3.549, 0.599, 14.206], [1.305, 7.9, 18.664], [3.44, 7.926, 15.182], [1.406, -0.907, 16.747]]}, "run_times": ["melt and quench of 2 cells with the learned potential PET-MAD, 64 runs (167 atoms): 3,317 to 6,830 s each on 4 vCPUs (AMD EPYC).", "r²SCAN relaxation, 128 runs (167 atoms): 148 to 882 s each on 16 vCPUs (AMD EPYC, Intel Xeon).", "HSE06 single point, 4 runs (167 atoms): 535 to 853 s each on 16 vCPUs (AMD EPYC, Intel Xeon)."]}